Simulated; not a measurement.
{"material": "amorphous HfSiO₄", "defect": "Al in place of Si", "method": "These results are calculated by density functional theory, in the hybrid HSE06 unless a key names another functional. The film is modelled by 6 periodic cells, with no surface, which were chosen from 8 for a low energy, a wide gap and few dangling bonds. First the learned potential PET-MAD-S 1.6 quenched them from the melt at about 70 K/ps, with springs to keep hot anions from pairing. r²SCAN then aged each by keeping whichever of over 100 local disturbances lowered it, and r²SCAN+rVV10 relaxed it to zero stress. Plain r²SCAN then relaxed its atoms once more. Each site is a random Si atom of a cell. The film only relaxes about the defect, and isn't melted or annealed with it, so an impurity that was there during growth may be bonded otherwise. Our plane-wave PAW DFT code relaxed each charge at fixed volume and spin, first in r²SCAN (500 eV) from distorted starts and from the neighbouring charges' structures, and then in HSE06 (450 eV) from the best of those, at Γ. Spin–orbit coupling and zero-point motion are left out. Charged cells have Kumagai and Oba's correction, and vertical levels that of Gake et al., both in our own code, with the film's dielectric constants from perturbation theory in r²SCAN, at Γ in one to three of its cells.", "known_error": "In our tests, mostly on vacancies, H and main-group guests in oxides and nitrides, a site's thermodynamic level in HSE06 moved by 0.05 eV in VASP at the same structures (root mean square), by 0.2 in a cell four times as large, and by 0.2 with 60% more starts, which moved a mean of six sites by 0.1. Most hardly moved, and a few by 1 eV or more. Those starts moved HSE06's vertical levels by 0.4 eV, and formation energies in both HSE06 and r²SCAN by 0.2, apart from two sites in Si₃N₄. Where we compared them, HSE06's gaps of such cells lay from about 1.5 eV under measured ones (SiO₂ and AlN) to about 1 over (Nb₂O₅), so whether a level near an edge is in a real film's gap isn't settled.", "check_against_measurements": "In HSE06, eleven vertical levels in amorphous oxides were 0.9 eV from measured absorption, photoemission and detrapping energies (root mean square), which misses our bar of 0.6, though an absorption also has the attraction that these leave out. The error in a change was 1.2 eV, against 2.1 for predicting none. HSE06's thermodynamic levels in two silicate glasses failed against redox potentials in melts: under 80% of pairs were in order, and changes were worse than predicting none. A melt compensates each charge and these cells don't, and the errors follow the defect's charge, by about 1 eV for each unit.", "definitions": "A level is the Fermi level at which two relaxed charges are equal in energy, whatever barrier lies between them. A vertical level keeps the atoms of its first charge, and has no attraction between electron and hole. Each method's edges are its own highest filled and lowest empty levels of the same cell with nothing added. They can be tail states, and they and the film's own traps can lie on the miscoordinated atoms that a fast quench leaves. U is the level at which a charge gains an electron less that at which it loses one. It is given only at sites where every carrier is on or beside the defect, and the spin on the Al changes in both steps with no bond between anions made or broken, so its mean needn't be the difference of the mean levels. A carrier counts as spread if under about half of it lies in a sphere of 15 atoms' volume. So small a cell can't hold a shallow, hydrogen-like state. A state with no unpaired electron is spin-restricted. Each method has its own state of each charge, which is the lowest that it found, except that one with a spread carrier has to be 0.7 eV lower to count, and one with a carrier trapped elsewhere 0.5 eV. Charges that weren't tried can be lower, as the film itself can trap further carriers. A bond is any contact within 0.45 Å of the covalent radii's sum that no third atom bridges at over 80°. Formation energies have the Fermi level at the method's own valence edge, and exchange atoms with fcc Al and Si. They leave out what the glass itself gained, where undoing the defect shows a gain. If the Al held all the change, its formal valence would be the charge plus 4. An atom's spin or share is that in its Voronoi cell.", "charges_tried": ["0", "−1"], "site": "4 of 6", "place_angstrom": [2.34, 7.66, 6.06], "bonds_of_the_Si_that_was_there_in_r2scan": "O at 1.58, O at 1.58, O at 1.61, O at 1.67 Å", "the_host_cells_atoms_by_number_of_bonds_in_r2scan": {"Hf": {"5": 4, "6": 9, "7": 5}, "O": {"2": 37, "3": 33, "4": 2}, "Si": {"4": 18}}, "structure_before_relaxing_made_from_the_r2scan_host": {"lattice_angstrom": [[11.671, 0.136, -0.065], [0.136, 11.793, 0.113], [-0.066, 0.114, 11.023]], "positions_angstrom": {"Hf1": [11.41, 11.2, 8.56], "Hf2": [4.65, 9.94, 5.41], "Hf3": [6.62, 8.73, 2.95], "Hf4": [5.67, 0.86, 3.98], "Hf5": [9.27, 8.8, 1.05], "Hf6": [10.23, 3.2, 1.16], "Hf7": [3.83, 8.27, 1.97], "Hf8": [5.29, 6.45, 5.55], "Hf9": [5.61, 5.52, 9.22], "Hf10": [6.31, 8.98, 8.08], "Hf11": [10.28, 2.3, 8.36], "Hf12": [6.39, 11.01, 0.47], "Hf13": [8.24, 10.66, 5.15], "Hf14": [5.71, 2.35, 0.66], "Hf15": [7.97, 11.83, 8.65], "Hf16": [9.15, 7.39, 5.7], "Hf17": [7.79, 4.68, 6.71], "Hf18": [9.25, 2.15, 4.93], "O19": [7.54, 10.64, 6.95], "O20": [0.67, 1.09, 8.43], "O21": [11.48, 3.58, 7.49], "O22": [1.17, 6.86, 9.68], "O23": [1.81, 2.32, 6.34], "O24": [0.93, 4.69, 5.54], "O25": [10.71, 7.82, 8.32], "O26": [3.38, 10.98, 4.02], "O27": [9.76, 3.53, 10.1], "O28": [8.96, 8.13, 10.3], "O29": [9.8, 1.26, 1.34], "O30": [9.29, 5.88, 3.7], "O31": [0.27, 10.84, 6.74], "O32": [4.72, 10.29, 7.57], "O33": [9.98, 5.2, 1.3], "O34": [6.14, 0.87, 2.03], "O35": [3.28, 0.73, 7.89], "O36": [2.2, 9.01, 2.75], "O37": [5.1, 0.8, 10.74], "O38": [0.75, 9.47, 9.25], "O39": [7.55, 3.04, 0.27], "O40": [1.28, 7.79, 7.23], "O41": [2.63, 3.85, 2.88], "O42": [7.49, 4.55, 8.91], "O43": [5.82, 8.44, 6.19], "O44": [0.48, 3.04, 1.47], "O45": [7.77, 3.82, 4.8], "O46": [8.24, 8.19, 7.69], "O47": [6.71, 10.28, 9.63], "O48": [8.19, 11.91, 10.83], "O49": [2.85, 3.02, 0.34], "O50": [10.01, 11.86, 4.85], "O51": [3.21, 7.4, 0.32], "O52": [4.95, 3.49, 9.88], "O53": [6.02, 0.78, 8.04], "O54": [11.15, 2.63, 5.03], "O55": [9.58, 10.19, 8.83], "O56": [1.72, 5.28, 0.78], "O57": [2.62, 9.2, 5.48], "O58": [9.0, 2.96, 6.75], "O59": [11.02, 7.04, 5.2], "O60": [4.76, 8.36, 3.94], "O61": [8.16, 2.05, 8.95], "O62": [5.77, 5.23, 7.15], "O63": [3.35, 5.34, 9.81], "O64": [4.64, 2.51, 4.15], "O65": [10.49, 0.72, 9.95], "O66": [5.55, 7.44, 8.97], "O67": [5.17, 9.63, 1.46], "O68": [9.67, 0.57, 7.51], "O69": [6.45, 5.68, 0.0], "O70": [5.45, 6.95, 2.13], "O71": [7.2, 4.95, 2.42], "O72": [1.85, 6.92, 4.72], "O73": [10.32, 10.45, 0.78], "O74": [4.59, 5.15, 4.21], "O75": [0.56, 10.4, 4.23], "O76": [7.75, 9.99, 1.79], "O77": [9.26, 3.27, 3.03], "O78": [0.17, 5.55, 3.18], "O79": [9.28, 5.81, 6.89], "O80": [6.27, 10.54, 4.17], "O81": [7.31, 6.32, 5.37], "O82": [7.77, 7.42, 1.72], "O83": [2.49, 3.04, 8.75], "O84": [10.49, 7.73, 2.14], "O85": [10.0, 9.55, 5.61], "O86": [8.04, 8.71, 4.37], "O87": [7.51, 0.94, 4.7], "O88": [4.97, 3.69, 1.9], "O89": [4.8, 0.22, 5.76], "O90": [3.67, 6.99, 6.59], "Si91": [9.37, 8.56, 8.81], "Si92": [6.72, 6.18, 1.47], "Si93": [3.33, 3.66, 9.94], "Si94": [0.61, 7.98, 8.66], "Si95": [10.43, 6.18, 2.49], "Si96": [9.82, 11.92, 0.34], "Si97": [11.12, 10.73, 5.34], "Si98": [4.7, 0.16, 7.4], "Si99": [4.22, 3.85, 3.33], "Si100": [2.11, 9.98, 4.02], "Si101": [0.49, 3.26, 6.1], "Si102": [2.05, 1.76, 7.84], "Si103": [0.53, 5.99, 4.7], "Si104": [2.3, 6.34, 10.68], "Si105": [8.12, 3.38, 9.85], "Si106": [1.89, 3.8, 1.45], "Si107": [8.33, 4.56, 3.47], "Al108": [2.34, 7.66, 6.06]}}, "gap_in_hse06_ev": 5.93, "gap_in_r2scan_ev": 4.77, "levels": [{"charges": "0/−1", "above_valence_edge_in_hse06_ev": 1.03, "below_conduction_edge_in_hse06_ev": 4.91, "above_valence_edge_in_r2scan_ev": 0.3, "notes_on_hse06": ["Here the spin changes on the atoms beside the Al, and hardly on the Al itself."]}], "vertical_levels": [{"from_charge": "0", "to_charge": "−1", "above_valence_edge_in_hse06_ev": 2.99, "below_conduction_edge_in_hse06_ev": 2.95}], "states_in_hse06": [{"charge": "0", "unpaired_electrons": 1, "carriers": "on or beside the defect", "lowest_of_the_charges_tried_at_fermi_levels": "below 1.03 eV", "formation_energy_in_r2scan_ev": 2.39, "bonds_of_the_added_Al": "O at 1.66, O at 1.72, O at 1.75, O at 1.78 Å", "atoms_with_most_spin": [{"atom": "O90", "spin": 0.83, "from_the_added_atom_angstrom": 1.8, "bonds": "Al at 1.78, Hf at 2.09 Å"}, {"atom": "O72", "spin": 0.12, "from_the_added_atom_angstrom": 1.7, "bonds": "Si at 1.61, Al at 1.72 Å"}], "other_minima": [{"uncorrected_energy_over_this_in_hse06_ev": -0.27, "unpaired_electrons": 1, "carriers": "some trapped elsewhere in the film"}, {"uncorrected_energy_over_this_in_hse06_ev": -0.22, "unpaired_electrons": 1, "carriers": "some trapped elsewhere in the film"}], "unpaired_electrons_tried_in_either_method": [1], "starts": {"HSE06": 4, "r²SCAN": 9}, "largest_force_ev_per_angstrom": 0.016, "relaxed_positions_of_atoms_that_moved_over_0.15_angstrom": {"O22": [1.03, 6.9, 9.91], "O26": [3.5, 11.08, 3.96], "O38": [0.62, 9.52, 9.47], "O40": [1.49, 7.94, 7.55], "O43": [5.62, 8.35, 6.29], "O57": [2.65, 9.35, 5.44], "O72": [1.97, 6.85, 4.66], "O75": [0.63, 10.57, 4.24], "O90": [3.58, 6.68, 6.51], "Si94": [0.59, 8.04, 8.83], "Si100": [2.18, 10.13, 4.01], "Al108": [2.24, 7.77, 6.09]}}, {"charge": "−1", "unpaired_electrons": 0, "lowest_of_the_charges_tried_at_fermi_levels": "above 1.03 eV", "formation_energy_in_r2scan_ev": 2.69, "correction_included_in_hse06_ev": 0.16, "bonds_of_the_added_Al": "O at 1.67, O at 1.71, O at 1.72, O at 1.78 Å", "unpaired_electrons_tried_in_either_method": [0], "starts": {"HSE06": 1, "r²SCAN": 8}, "largest_force_ev_per_angstrom": 0.03, "relaxed_positions_of_atoms_that_moved_over_0.15_angstrom": {"Hf2": [4.65, 9.72, 5.53], "Hf4": [5.4, 0.68, 3.96], "O22": [1.12, 6.94, 9.86], "O26": [3.58, 11.26, 3.87], "O32": [4.75, 10.19, 7.69], "O36": [2.29, 9.36, 2.66], "O40": [1.46, 7.73, 7.39], "O43": [6.16, 8.52, 6.15], "O57": [2.56, 9.55, 5.34], "O75": [0.65, 10.79, 4.14], "O85": [10.07, 9.62, 5.44], "O89": [4.79, 0.03, 5.83], "O90": [3.94, 7.68, 6.35], "Si97": [11.15, 10.85, 5.23], "Si100": [2.22, 10.36, 3.93], "Al108": [2.29, 7.9, 5.96]}}]}